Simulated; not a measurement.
{"formula": "FeV4O12", "space_group": "P1", "property": "effective masses", "method": {"name": "r²SCAN+U without spin–orbit coupling or phonons, as the bare bands' conductivity masses, averaged over each edge's carriers at 300 K", "program": "The DFT code and BoltzTraP2 26.3.1"}, "notes": ["A carrier's mass is the harmonic mean over directions.", "The distance to the next band is the least at one k-point, among the states within 0.1 eV of the edge.", "The moments are held in their order, which a real crystal may have lost at 300 K. Another order, even of nearly the same energy, can halve or double a heavy mass.", "Values are capped at 50 mₑ. A heavier mass is only rough, and the interpolation's noise can make it far too light.", "These masses can depend strongly on the U, and with the same U two codes differed by a quarter in one of our tests. Real carriers in such a crystal may hop as small polarons, which are left out.", "The remaining notes are on the crystal's structure and ground state.", "In our tests on oxides, the gap in r²SCAN with a U missed measured ones by 0.5 eV on average, and was about as often too wide as too narrow.", "r²SCAN+U can choose the wrong magnetic order, or give one to a crystal that really has none."], "caution": "Some of these results are doubtful; see the notes after them.", "values": {"electron_mass_mₑ": "over 50", "electron_masses_by_direction_mₑ": {"at 6° from a": 35, "at 9° from c": "over 50", "normal to the ac plane": "over 50"}, "electron_density_of_states_mass_mₑ": 18, "effective_density_of_conduction_states_at_300_K_per_cm3": 2e+21, "distance_to_the_next_conduction_band_of_its_spin_eV": 1.16, "hole_mass_mₑ": 6.3, "hole_masses_by_direction_mₑ": {"along c": 2.3, "at 13° from b": 28, "at 2° from the normal to the bc plane": "over 50"}, "hole_density_of_states_mass_mₑ": 7.1, "effective_density_of_valence_states_at_300_K_per_cm3": 4.8e+20, "distance_to_the_next_valence_band_of_its_spin_eV": 0.06}, "structure": {"cell": {"a": 5.927, "b": 6.534, "c": 6.575, "alpha": 78.11, "beta": 75.57, "gamma": 76.08}, "sites": [["Fe", "1a", 0, 0, 0], ["V", "1a", 0.053, 0.8396, 0.5366], ["V", "1a", 0.5251, 0.226, 0.3172], ["V", "1a", 0.5278, 0.7232, 0.7177], ["V", "1a", 0.9995, 0.4389, 0.1576], ["O", "1a", 0.0562, 0.2962, 0.9624], ["O", "1a", 0.0801, 0.9626, 0.286], ["O", "1a", 0.2315, 0.367, 0.2997], ["O", "1a", 0.3305, 0.6784, 0.5772], ["O", "1a", 0.372, 0.908, 0.8955], ["O", "1a", 0.5096, 0.0461, 0.5347], ["O", "1a", 0.5302, 0.5323, 0.9159], ["O", "1a", 0.6615, 0.0939, 0.1144], ["O", "1a", 0.7244, 0.3897, 0.3214], ["O", "1a", 0.8369, 0.684, 0.5868], ["O", "1a", 0.9739, 0.0185, 0.7018], ["O", "1a", 0.9747, 0.6964, 0.0521]], "relaxed_in": "r²SCAN+U (U = 2.5 eV on Fe and 1 eV on V)", "starting_structure": "a calculated one from the Alexandria database"}, "ground_state": {"method": "r²SCAN+U", "program": "dft", "energy_above_hull_meV_per_atom": 107, "magnetic_order": "antiferromagnetic", "kind_of_order_is_decided_in_this_method": false}, "notes_on_the_results": {"notes": ["Electrons: 35.1 mₑ at 6° from a, 240 at 9° from c and 4600 normal to the ac plane, with a harmonic mean of 91. Their density-of-states mass, with all bands and valleys, is 18.2 mₑ. At the edge's own wavevector, the next band of its spin lies 1.30 eV higher. Among the states within 0.1 eV of the edge, that vertical distance falls to about 1.16 eV.", "Holes: 2.34 mₑ along c, 27.7 at 13° from b and 88 at 2° from the normal to the bc plane, with a harmonic mean of 6.31. Their density-of-states mass, with all bands and valleys, is 7.14 mₑ. At the edge's own wavevector, the next band of its spin lies 0.22 eV lower. Among the states within 0.1 eV of the edge, that vertical distance falls to about 0.06 eV.", "The gap of these bands, 1.38 eV, is well under HSE06's, 2.71, but HSE06 can overstate the gaps of such compounds, so either may be the nearer.", "The magnetic cell is twice as large as the crystal's primitive cell. That folds the bands, so the next band can be the same one, brought from another wavevector.", "The remaining notes are on the crystal's structure and ground state.", "The crystal's relaxation began in space group C2 with 17 atoms in the primitive cell, and didn't keep that symmetry."], "on_the_method": {"known_error": "We have no test on magnets or on bands as narrow as its electrons' and holes', whose masses depend strongly on the functional and the U, and whose real carriers often hop as small polarons."}}, "run_times": {"this_property": ["r²SCAN+U single point with band energies, 6 runs (34 atoms, 192 k-points, spin-polarised): from 2.6 min (bands at 64 k-points) to 5.9 min (bands at 302 k-points) on 16 vCPUs (AMD EPYC), summing to 23 min.", "BoltzTraP2, band interpolation and Boltzmann transport (34 atoms, 18 bands, 326 irreducible k-points): 6 s on 4 vCPUs (AMD EPYC).", "Together these used 6.2 vCPU-hours."]}}